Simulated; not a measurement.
{"formula": "Ge", "crystal": "Ge", "space_group": "Fd-3m", "property": "how much a point defect lowers the lattice thermal conductivity", "of": {"defect": "Li between the atoms", "charge": 1, "unpaired_electrons": 0, "masses_amu": {"Li": 6.9}, "1e20_per_cm3_as_percent_of_the_atoms": 0.23}, "series": ["Defects between the atoms in Ge, at a charge of +1, as scatterers of heat", "Li between the atoms in Ge, at each charge, as a scatterer of heat", "Li between the atoms in different crystals, at a charge of +1, as a scatterer of heat"], "method": {"programs": "VASP 6.6.1 for the forces, phono3py 4.13 for three-phonon scattering and the Boltzmann equation, FourPhonon 1.3 for four-phonon scattering, and our own scripts for the sum over the three lowest branches, isotope scattering (by Tamura's formula), relaxations, force constants and T-matrix", "steps": ["The defect's spin and starting structure were taken from a separate search of ours in VASP, among several structures. By that search's energies in r²SCAN, set against HSE06's band edges, this is its stable charge for Fermi levels from 0 to 0.76 eV above the valence-band top, in a gap of 0.76 eV.", "It was relaxed in r²SCAN in supercells of 64 and 216 sites, and from r²SCAN's structure in HSE06 and in PBEsol in 64, each at that method's own lattice constants, in a uniform background charge. Since one k-point can distort a defect in the small supercell, r²SCAN relaxed it there with 4 symmetric ones, and the force that one alone then leaves was taken out of the other two methods' relaxations. Its distances and stretching constants are given for the large supercell in r²SCAN, and for the small one in the other two.", "In each of those, force constants were calculated for the guest and its first neighbours, and for any far-moved or spin-bearing atoms and their neighbours, by moves of ±0.02 Å, with symmetry used for equivalent atoms. HSE06 and PBEsol take the change from the small supercell to the large one from r²SCAN. Further out, to about 11 Å, the change in the force constants comes from the defect's strain and the pure crystal's third-order constants.", "Each phonon's rate of scattering is the T-matrix's, which holds to all orders for one defect in an endless crystal (after Mingo and others, 2010). It's averaged over the defect's orientations, multiplied by the concentration, and added to the phonon's other rates. A rate that is given for a frequency is a weighted mean over the phonons within about 12% of it, each scaled to it as the fourth power (or within about 20% and as the square, for the pure crystal's). So near a sharp resonance it can be far from the rate at that very frequency. Mass and bonds interfere, so their separate parts don't add up to the whole. A resonance here is a frequency at which one scattering channel's phase shift rises through an odd multiple of π/2, where that channel scatters as strongly as it can. It may be sharp or very broad, and is counted only if the shift goes on by at least 0.1π before it falls back. The shifts are found with the crystal's spectrum smoothed over about 0.2% of its highest frequency, so a resonance that needs a sharper feature of that spectrum, such as a flat band's edge, isn't counted. In 200 tests on coarser grids of frequencies and wavevectors, 96% gave the same result within 3%. In the others the lowest resonance moved by up to 60%, or was found on only one grid.", "The pure crystal was relaxed in each method, at 0 K and with no thermal expansion. HSE06's was relaxed in r²SCAN with the hybrid's change in the forces and stress added, as found in a supercell of 64 atoms.", "Its harmonic force constants come from moving each atom by ±0.02 Å, in r²SCAN in a supercell of 216 atoms. HSE06's and PBEsol's are those, plus the method's own difference from r²SCAN in 64 atoms. Each supercell has one k-point, away from Γ, and a cutoff of 420 eV. The host's Ge has its d shell in the PAW core.", "Its third- and fourth-order constants were fitted to the forces in small, randomly shaken supercells, in r²SCAN and in PBEsol. HSE06 has no fit of its own. It takes r²SCAN's, with the third order multiplied by 1.01, the ratio of the two methods' cubic forces in one shaken supercell.", "The conductivity is the lattice's alone, with three-phonon, four-phonon and natural isotope scattering, and is a mean over directions unless one is named. Relaxation times were summed over a mesh of 29,791 wavevectors, except in the three lowest branches, which our own script summed over 6,000 distinct ones that crowd towards Γ. There the three- and four-phonon rates are interpolated, with the three-phonon ones near Γ calculated on meshes two and four times as fine. For longer waves than were calculated, both are taken to fall as the square of the frequency. What the full solution of the Boltzmann equation adds to the relaxation times' result was taken from a mesh of 9,261 wavevectors, and the tunnelling between branches was added."], "known_error": "This method missed our pass mark against measurements at 300 K. For 11 impurities that give few free carriers, r²SCAN's added thermal resistivity is typically off by a factor of 1.6, either way, where the mark was 1.5. The worst three are off by 2.5 to 3, and the conductivity itself typically by 22%. Of 21 pairs of their samples that differ clearly, 15 are in the right order. A twelfth impurity gave no result. No interstitial is in that check. It's much worse for dopants that give free carriers. For five in Si, 3C-SiC and GaN, the measured added resistivity is typically four times r²SCAN's, and can be far more, probably because the carriers' own scattering is left out. So these values aren't those of a crystal with that many free carriers. The change in the force constants is cut off beyond the nearest atoms, in every method alike. Against r²SCAN's own forces for a frozen sound wave, on ten dopants, that put the bonds' part of the scattering off by about 10% in the middle of the acoustic band, and by a typical factor of 1.5 (2.7 at worst) at the lowest frequencies tested, either way. Against published calculations of 12 defects, r²SCAN's added resistivity is within 40% for nine. For three shallow dopants it's about two to four times smaller than theirs, which we haven't explained."}, "results": {"r²SCAN": {"mean_conductivity_at_300_K_without_free_carriers_W_per_m_K": {"pure": 57.9, "1e17 per cm³": 57.9, "1e18 per cm³": 57.8, "1e19 per cm³": 57.1, "1e20 per cm³": 51.8, "1e21 per cm³": 36.6}, "defects_per_cm3_that_lower_it_by": {"a tenth": 9.2e+19, "half": "over 1e21"}, "with_1e20_defects_per_cm3": {"fall_at_300_K_percent": 11, "added_thermal_resistivity_at_300_K_m_K_per_kW": 2.0, "conductivity_at_300_K_with_part_of_the_scattering_W_per_m_K": {"the change of the bonds alone, as if the guest had no mass": 52.0}, "other_conductivities_W_per_m_K": {"at 200 K": {"pure": 90.7, "with_defects": 78.9}, "at 400 K": {"pure": 42.4, "with_defects": 38.7}, "at 600 K": {"pure": 27.0, "with_defects": 25.3}, "with boundaries that limit free paths to 20 nm, at 300 K": {"pure": 8.64, "with_defects": 7.67}, "with boundaries that limit free paths to 100 nm, at 300 K": {"pure": 19.9, "with_defects": 17.0}, "with boundaries that limit free paths to 1000 nm, at 300 K": {"pure": 37.5, "with_defects": 32.2}}, "below_which_half_of_the_heat_is_carried_by_relaxation_times_at_300_K": {"frequency_THz": {"pure": 1.7}, "free_path_nm": {"pure": 270}}, "mean_scattering_rates_of_phonons_at_300_K_per_ns": {"0.5 THz": {"by_the_defects": 0.0012, "by_their_bonds_alone": 0.0011, "in_the_pure_crystal": 0.72}, "1 THz": {"by_the_defects": 0.026, "by_their_bonds_alone": 0.024, "in_the_pure_crystal": 3.2}, "1.5 THz": {"by_the_defects": 0.21, "by_their_bonds_alone": 0.2, "in_the_pure_crystal": 8.7}, "2 THz": {"by_the_defects": 3.6, "by_their_bonds_alone": 3.6}, "3 THz": {"by_their_bonds_alone": 19, "in_the_pure_crystal": 58}}}, "lowest_resonance": {"frequency_THz": 3.7}, "the_guest's_neighbours": [{"to": "4 Ge", "distance_Å": 2.54, "stretching_constant_eV_per_Å2": 2.2}, {"to": "6 Ge", "distance_Å": 2.87, "stretching_constant_eV_per_Å2": 0.8}], "principal_stiffnesses_against_moving_that_atom_alone_eV_per_Å2": {"Li": [2.9, 2.9, 2.9]}}, "HSE06": {"mean_conductivity_at_300_K_without_free_carriers_W_per_m_K": {"pure": 63.6, "1e17 per cm³": 63.6, "1e18 per cm³": 63.5, "1e19 per cm³": 62.7, "1e20 per cm³": 56.8, "1e21 per cm³": 40.4}, "defects_per_cm3_that_lower_it_by": {"a tenth": 9.1e+19, "half": "over 1e21"}, "with_1e20_defects_per_cm3": {"fall_at_300_K_percent": 11, "added_thermal_resistivity_at_300_K_m_K_per_kW": 1.9, "conductivity_at_300_K_with_part_of_the_scattering_W_per_m_K": {"the change of the bonds alone, as if the guest had no mass": 57.1}, "other_conductivities_W_per_m_K": {"at 200 K": {"pure": 99.6, "with_defects": 86.7}, "at 400 K": {"pure": 46.5, "with_defects": 42.4}, "at 600 K": {"pure": 29.7, "with_defects": 27.8}, "with boundaries that limit free paths to 20 nm, at 300 K": {"pure": 8.86, "with_defects": 7.84}, "with boundaries that limit free paths to 100 nm, at 300 K": {"pure": 20.7, "with_defects": 17.5}, "with boundaries that limit free paths to 1000 nm, at 300 K": {"pure": 39.8, "with_defects": 34.0}}, "below_which_half_of_the_heat_is_carried_by_relaxation_times_at_300_K": {"frequency_THz": {"pure": 1.7}, "free_path_nm": {"pure": 320}}, "mean_scattering_rates_of_phonons_at_300_K_per_ns": {"0.5 THz": {"by_the_defects": 0.001, "by_their_bonds_alone": 0.00094, "in_the_pure_crystal": 0.64}, "1 THz": {"by_the_defects": 0.023, "by_their_bonds_alone": 0.021, "in_the_pure_crystal": 2.8}, "1.5 THz": {"by_the_defects": 0.18, "by_their_bonds_alone": 0.17, "in_the_pure_crystal": 8.0}, "2 THz": {"by_the_defects": 3.2, "by_their_bonds_alone": 3.3, "in_the_pure_crystal": 18}, "3 THz": {"by_the_defects": 19, "by_their_bonds_alone": 20, "in_the_pure_crystal": 58}}}, "lowest_resonance": {"frequency_THz": 3.8}, "the_guest's_neighbours": [{"to": "4 Ge", "distance_Å": 2.54, "stretching_constant_eV_per_Å2": 2.1}, {"to": "6 Ge", "distance_Å": 2.86, "stretching_constant_eV_per_Å2": 0.8}], "principal_stiffnesses_against_moving_that_atom_alone_eV_per_Å2": {"Li": [2.9, 2.9, 2.9]}}, "PBEsol": {"mean_conductivity_at_300_K_without_free_carriers_W_per_m_K": {"pure": 48.4, "1e17 per cm³": 48.4, "1e18 per cm³": 48.4, "1e19 per cm³": 47.8, "1e20 per cm³": 43.8, "1e21 per cm³": 31.6}, "defects_per_cm3_that_lower_it_by": {"a tenth": 1.1e+20, "half": "over 1e21"}, "with_1e20_defects_per_cm3": {"fall_at_300_K_percent": 9.5, "added_thermal_resistivity_at_300_K_m_K_per_kW": 2.2, "conductivity_at_300_K_with_part_of_the_scattering_W_per_m_K": {"the change of the bonds alone, as if the guest had no mass": 44.0}, "other_conductivities_W_per_m_K": {"at 200 K": {"pure": 77.1, "with_defects": 67.7}, "at 400 K": {"pure": 35.0, "with_defects": 32.4}, "at 600 K": {"pure": 21.8, "with_defects": 20.7}, "with boundaries that limit free paths to 20 nm, at 300 K": {"pure": 7.3, "with_defects": 6.53}, "with boundaries that limit free paths to 100 nm, at 300 K": {"pure": 16.0, "with_defects": 13.8}, "with boundaries that limit free paths to 1000 nm, at 300 K": {"pure": 30.3, "with_defects": 26.3}}, "below_which_half_of_the_heat_is_carried_by_relaxation_times_at_300_K": {"frequency_THz": {"pure": 1.4}, "free_path_nm": {"pure": 370}}, "mean_scattering_rates_of_phonons_at_300_K_per_ns": {"0.5 THz": {"by_the_defects": 0.0021, "by_their_bonds_alone": 0.0019, "in_the_pure_crystal": 0.77}, "1 THz": {"by_the_defects": 0.048, "by_their_bonds_alone": 0.045, "in_the_pure_crystal": 3.5}, "1.5 THz": {"by_the_defects": 0.59, "by_their_bonds_alone": 0.58, "in_the_pure_crystal": 12}, "2 THz": {"by_the_defects": 8.0, "by_their_bonds_alone": 8.2, "in_the_pure_crystal": 34}, "3 THz": {"by_the_defects": 24, "by_their_bonds_alone": 25, "in_the_pure_crystal": 80}, "4 THz": {"by_the_defects": 5.9, "by_their_bonds_alone": 5.3, "in_the_pure_crystal": 99}}}, "lowest_resonance": {"frequency_THz": 3.3}, "the_guest's_neighbours": [{"to": "4 Ge", "distance_Å": 2.56, "stretching_constant_eV_per_Å2": 2.0}, {"to": "6 Ge", "distance_Å": 2.87, "stretching_constant_eV_per_Å2": 0.7}], "principal_stiffnesses_against_moving_that_atom_alone_eV_per_Å2": {"Li": [2.7, 2.7, 2.7]}}}, "structure": {"host": {"cell_in_Å": {"r²SCAN": {"a": 5.68}, "HSE06": {"a": 5.675}, "PBEsol": {"a": 5.701}}, "sites_in_r²SCAN": [["Ge", "8a", 0.125, 0.125, 0.125]], "origin_choice": 2, "starting_structure": "a measured one from the Crystallography Open Database"}, "the_guest's_place_in_r²SCAN_as_fractions_of_the_cell": [0.875, 0.375, 0.875], "nearby_atoms_in_r²SCAN_in_Å_from_the_guest_with_x_along_a_and_y_in_the_plane_of_a_and_b": [["Li", 0.0, 0.0, 0.0], ["Ge", 1.47, -1.47, 1.47], ["Ge", 1.47, 1.47, -1.47], ["Ge", -1.47, -1.47, -1.47], ["Ge", -1.47, 1.47, 1.47], ["Ge", 2.87, 0.0, 0.0], ["Ge", 0.0, 0.0, 2.87], ["Ge", 0.0, -2.87, 0.0], ["Ge", 0.0, 2.87, 0.0], ["Ge", 0.0, 0.0, -2.87], ["Ge", -2.87, 0.0, 0.0]]}, "notes": {"on all the methods": ["These values are for this defect alone, spread at random, with no clusters or precipitates. The higher concentrations may be far more than the crystal can dissolve.", "A charged defect comes with free carriers or with other defects that balance its charge, and their own scattering is left out, as is any heat that carriers conduct. For a shallow dopant, the free carriers can scatter more than the dopant does.", "Spin–orbit coupling is left out.", "In r²SCAN, the added resistivity at 1e20 per cm³ changes by 1.7% without the finest mesh of wavevectors, by relaxation times.", "The pure crystal's band gap closes, or nearly so, at Γ in PBEsol. The supercells' k-points avoid Γ, and have a gap.", "The pure crystal's own force constants and scattering rates were calculated once beforehand, in 178 core-hours, which the runs below leave out.", "VASP prints its BRMIX warning once in a charged cell's first, rough run, since that starts from neutral atoms' density. That one is harmless."]}, "run_times": ["r²SCAN relaxation in VASP, 2 runs (65 to 217 atoms): 687 to 1,135 s each on 32 vCPUs (AMD EPYC, Intel Xeon).", "r²SCAN relaxation in VASP (65 atoms): 38 s on 16 vCPUs (AMD EPYC).", "r²SCAN force constants in VASP (65 atoms): 523 s on 16 vCPUs (AMD EPYC).", "the change in the force constants, and the supercell's stability, 4 runs: 1 to 3 s each on 4 vCPUs (AMD EPYC, Intel Xeon).", "r²SCAN force constants in VASP, 3 runs (217 atoms): 982 to 1,486 s each on 32 vCPUs (AMD EPYC, Intel Xeon).", "the T-matrix, and the Boltzmann equation in phono3py, 3 runs: 376 to 425 s each on 16 vCPUs (AMD EPYC).", "the scattering's phase shifts, for any resonances, 3 runs: 84 to 89 s each on 16 vCPUs (AMD EPYC).", "HSE06 relaxation in VASP (65 atoms): 336 s on 16 vCPUs (AMD EPYC).", "HSE06 force constants in VASP (65 atoms): 1,648 s on 16 vCPUs (AMD EPYC).", "PBEsol relaxation in VASP (65 atoms): 65 s on 16 vCPUs (AMD EPYC).", "PBEsol force constants in VASP (65 atoms): 357 s on 16 vCPUs (Intel Xeon)."]}